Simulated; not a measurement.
{"formula": "Rb3LaAc2Te6", "space_group": "C2/m", "property": "refractive index and optical absorption", "method": {"name": "r²SCAN with spin–orbit coupling, by independent particles, with the shift that would give HSE06's gap without the coupling, and without excitons, local fields or phonons", "program": "dft", "known_error": "In our tests it missed 15 measured gaps of compounds of Tl, Pb or Bi by 0.4 eV on average, mostly too low, and eight refractive indices were 4% too high."}, "notes": ["Each transition is smeared by 0.1 eV, which limits how well an onset is placed.", "r²SCAN misplaces the f levels of La, so the transitions from or to them are unreliable.", "The onsets share the error of HSE06's gap. In our tests on 150 semiconductors to which it gave 1 to 4 eV, HSE06 missed the measured gap by 0.3 eV on average, and was up to about 1 eV too narrow in ionic ones.", "The remaining notes are on the crystal's structure and ground state.", "The gap in r²SCAN+rVV10 is typically 20 to 30% too narrow, by our tests.", "With spin–orbit coupling a gap in r²SCAN+rVV10 is usually too narrow, so it needn't be nearer the real one than the gap without."], "values": {"refractive_index_at_long_wavelengths": 2.34, "electronic_permittivity": 5.5, "refractive_index_at_589_nm": 2.59, "refractive_index_at_589_nm_by_polarisation": {"perpendicular to the ab plane": 2.45, "along b": 2.66, "along a": 2.66}, "birefringence_at_long_wavelengths": 0.127, "birefringence_at_589_nm": 0.212, "abbe_number": null, "onset_of_direct_absorption_at_1_per_μm_eV": 2.61, "onset_above_band_gap_eV": 0.44, "onset_of_direct_absorption_at_10_per_μm_eV": 2.85, "direct_absorption_at_589_nm_per_μm": 0, "efficiency_of_an_ideal_solar_cell_0.5_μm_thick_by_direct_absorption_percent": 8.3}, "structure": {"cell": {"a": 8.319, "b": 14.409, "c": 8.876, "beta": 108.22}, "sites": [["Rb", "2a", 0, 0, 0], ["Rb", "4g", 0, 0.3316, 0], ["La", "2d", 0, 0.5, 0.5], ["Ac", "4h", 0, 0.1664, 0.5], ["Te", "4i", 0.2456, 0, 0.715], ["Te", "8j", 0.2345, 0.3369, 0.7144]], "relaxed_in": "r²SCAN+rVV10", "starting_structure": "a calculated one from the Alexandria database"}, "ground_state": {"method": "r²SCAN+rVV10", "program": "dft", "energy_above_hull_meV_per_atom": 2, "magnetic_order": "none"}, "notes_on_the_results": {"notes": ["Every transition is moved up by 0.33 eV, which without the coupling would make the least direct gap 2.74 eV, as in HSE06. The coupling narrows r²SCAN's least direct gap by 0.13 eV, to 2.28 eV, which the shift makes 2.61 eV. It narrows r²SCAN's band gap by 0.27 eV, and the same change turns the 2.44 eV in HSE06 into 2.17 eV.", "Up to 10 eV, the mean ε₂, smoothed by 0.1 eV, has peaks of 5.6 at 3.4 eV and 8.3 at 5.8 eV.", "The mean index rises by 0.3530 from 656 to 486 nm, for an Abbe number of 4.5, which doesn't count, since the crystal absorbs at or near those wavelengths.", "Sunlight (AM1.5G) offers 11.2 mA/cm² above the band gap of 2.17 eV, of which a film 500 nm thick on a mirror, with no reflection at its front, absorbs 4.9 by direct transitions. With only the radiative loss of a perfect absorber with that gap, a film's efficiency would be 8.3%. With so indirect a gap a real film also absorbs with a phonon's help, as silicon does, and could be far more efficient.", "Without the coupling, by the same functional and shift, absorption would reach 1 per μm at 2.82 eV, which is 0.38 eV above its band gap of 2.44 eV; the index at 589 nm would be 2.56; a film's efficiency would be 6.1%."]}, "run_times": {"this_property": ["r²SCAN single point (12 atoms, 3×3×3 k-mesh): 30 s on 4 vCPUs (Intel Xeon).", "r²SCAN single point (12 atoms, 100 k-points): 9 s on 16 vCPUs (AMD EPYC).", "r²SCAN single point with band energies, 3 runs (12 atoms, 3×3×3 k-mesh): from 10 s (bands at 45 k-points) to 16 s (bands at 65 k-points) on 16 vCPUs (AMD EPYC), summing to 37 s.", "HSE06 single point with band energies (12 atoms, 18 k-points, bands at 6 k-points): 36 s on 32 vCPUs (Intel Xeon).", "r²SCAN+SOC single point with band energies (12 atoms, 3×3×3 k-mesh, with a search for the band edges over many further k-points): 8.5 min on 16 vCPUs (AMD EPYC).", "r²SCAN+SOC single point with independent-particle optics (12 atoms, 4×4×4 k-mesh, 8×8×8 k-mesh for the optics, 240 empty bands): 27 min on 32 vCPUs (AMD EPYC).", "r²SCAN single point with independent-particle optics (12 atoms, 4×4×4 k-mesh, 8×8×8 k-mesh for the optics, 120 empty bands): 2.8 min on 16 vCPUs (AMD EPYC).", "r²SCAN single point with independent-particle optics (12 atoms, 36 k-points, 120 empty bands, k·p interpolation between the k-points): 23 min on 4 vCPUs (Intel Xeon).", "Together these used 20 vCPU-hours."]}}